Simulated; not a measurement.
{"series": "Rh in the voids of amorphous Ti–Si–N with 43 to 50% N", "what_changes": "the share of Si", "about": "These values are gathered from the members' own records, and the series may have further members that aren't given here. A pair of members is compared in the methods that have both. The methods disagree on it if two put it in opposite orders, each by more than any stated margin, and it's otherwise too close to tell if one is within that margin. Signs are counted likewise. A percentage is null where the mean size is within the margin. Agreement between methods doesn't show that they're right.", "quantities": [{"quantity": "the mean solution energy of an extra atom that was put into a void, against its element, in eV", "methods_and_checks": ["Plane-wave PAW DFT, on paths that a learned potential proposed, in cells of 100 to 120 atoms that learned potentials quenched. The other methods are single points on them, and PBEsol's and RPBE's are scaled to their own volumes. This missed its check. It rests on three loose measurements of Cu's activation energy, with a mark of 25% on average. The last probably includes the energy of solution, and our mean top over the element is 58% under it. We found no value that we could use for amorphous Ta–N, Ta–Si–N, Ti–Si–N, W–N or a carbide. In 32 scored cases in metallic glasses the same barrier was on average 53% off, and too low in all. So these single hops' barriers and rates shouldn't be taken for those of long-range diffusion. No solution energy was checked. Sites differ, so in nitrides and carbides a case's mean solution energy has a standard error of about 0.24 eV (34% of its typical size), and its mean barrier one of 0.23 eV (18%). In other hosts those are 0.16 eV (26%) and 0.18 eV (16%)."]}, {"quantity": "the mean barrier of the lowest single hop that was found from where it came to rest, in eV", "methods_and_checks": ["Plane-wave PAW DFT, on paths that a learned potential proposed, in cells of 100 to 120 atoms that learned potentials quenched. The other methods are single points on them, and PBEsol's and RPBE's are scaled to their own volumes. This missed its check. It rests on three loose measurements of Cu's activation energy, with a mark of 25% on average. The last probably includes the energy of solution, and our mean top over the element is 58% under it. We found no value that we could use for amorphous Ta–N, Ta–Si–N, Ti–Si–N, W–N or a carbide. In 32 scored cases in metallic glasses the same barrier was on average 53% off, and too low in all. So these single hops' barriers and rates shouldn't be taken for those of long-range diffusion. No solution energy was checked. Sites differ, so in nitrides and carbides a case's mean solution energy has a standard error of about 0.24 eV (34% of its typical size), and its mean barrier one of 0.23 eV (18%). In other hosts those are 0.16 eV (26%) and 0.18 eV (16%)."], "members": [{"member": "amorphous TiN", "r²SCAN": 1.68, "PBEsol": 1.73, "RPBE": 1.58}, {"member": "amorphous Ti₄₂Si₈N₅₀", "r²SCAN": 0.94, "PBEsol": 0.94, "RPBE": 0.87}, {"member": "amorphous Ti₃₅Si₂₂N₄₃"}]}, {"quantity": "the mean energy at that hop's top, against the guest's element, in eV", "methods_and_checks": ["Plane-wave PAW DFT, on paths that a learned potential proposed, in cells of 100 to 120 atoms that learned potentials quenched. The other methods are single points on them, and PBEsol's and RPBE's are scaled to their own volumes. This missed its check. It rests on three loose measurements of Cu's activation energy, with a mark of 25% on average. The last probably includes the energy of solution, and our mean top over the element is 58% under it. We found no value that we could use for amorphous Ta–N, Ta–Si–N, Ti–Si–N, W–N or a carbide. In 32 scored cases in metallic glasses the same barrier was on average 53% off, and too low in all. So these single hops' barriers and rates shouldn't be taken for those of long-range diffusion. No solution energy was checked. Sites differ, so in nitrides and carbides a case's mean solution energy has a standard error of about 0.24 eV (34% of its typical size), and its mean barrier one of 0.23 eV (18%). In other hosts those are 0.16 eV (26%) and 0.18 eV (16%)."], "members": [{"member": "amorphous TiN", "r²SCAN": 2.17, "PBEsol": 2.1, "RPBE": 2.19}, {"member": "amorphous Ti₄₂Si₈N₅₀", "r²SCAN": 1.15, "PBEsol": 1.12, "RPBE": 1.35}, {"member": "amorphous Ti₃₅Si₂₂N₄₃"}]}]}